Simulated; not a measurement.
{"formula": "YRu2As2", "space_group": "I4/mmm", "property": "electric field gradients and quadrupole couplings", "method": {"name": "r²SCAN", "program": "dft", "known_error": "In our tests on 74 crystals, 83 quadrupole couplings of various elements lay typically 10% from the measured ones, and within 25% four times in five, though small ones can be far off."}, "notes": ["The gradients are for atoms at rest. Vzz is the tensor's principal value of largest size. A coupling is the size of eQVzz/h, for the isotope's tabulated quadrupole moment Q (Stone, IAEA, INDC(NDS)-0833, 2021)."], "caution": "Some of these results are doubtful; see the notes after them.", "values": {"sites": {"Y": {"Vzz_1e21_V_per_m2": -3.78, "asymmetry": 0.0}, "Ru": {"Vzz_1e21_V_per_m2": -0.84, "asymmetry": 0.0, "isotope": "101Ru", "quadrupole_coupling_size_MHz": 9.33, "highest_NQR_line_MHz": 2.8}, "As": {"Vzz_1e21_V_per_m2": 9.39, "asymmetry": 0.0, "Vzz_axis": "along c (towards a neighbouring As)", "isotope": "75As", "quadrupole_coupling_size_MHz": 70.6, "highest_NQR_line_MHz": 35.3}}}, "structure": {"cell": {"a": 4.161, "c": 10.081}, "sites": [["Y", "2a", 0, 0, 0], ["Ru", "4d", 0, 0.5, 0.25], ["As", "4e", 0, 0, 0.372]], "relaxed_in": "r²SCAN", "starting_structure": "a calculated one from the Open Quantum Materials Database"}, "ground_state": {"method": "r²SCAN", "program": "dft", "energy_above_hull_meV_per_atom": 75, "magnetic_order": "none"}, "notes_on_the_results": {"notes": ["By Löwdin's projections, As's p orbital along the axis of Vzz holds 1.06 electrons, and the two across it 1.21 each on average. These counts move charge from anions to cations, so they compare only between sites with like neighbours, and to about 0.03 electron. In our tests an imbalance of under 0.2 electron followed the gradient poorly.", "At Y and Ru, a coarser mesh of k-points may change the gradient by up to a quarter, or by 0.04 × 10²¹ V/m² where it is small."]}, "run_times": {"this_property": ["r²SCAN single point with electric field gradients, 2 runs (5 atoms): 22 s (2,025 k-points) and 37 s (4,608 k-points) on 4 vCPUs (Intel Xeon).", "r²SCAN single point (5 atoms, 972 k-points): 21 s on 4 vCPUs (Intel Xeon).", "Together these used 5.3 vCPU-minutes."]}}